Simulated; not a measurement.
{"formula": "FeAmO3", "space_group": "Pnma", "property": "relaxed structure and formation energy", "method": {"name": "r²SCAN+U (U = 2.5 eV on Fe)", "program": "dft", "known_error": "On oxides and halides with a U in our tests, it missed measured formation enthalpies by 0.03 eV per atom and volumes by 1% on average."}, "notes": ["DFT took every step of the relaxation. No distortion of lower symmetry was looked for, except any that an order of spins or orbitals brings, so the crystal may be unstable against one.", "The values with spin–orbit coupling rest on a further run, with no atom moved and the spins started along c. All the others leave it out. With Pa to Cm we haven't tested the coupling's effect on the formation energy against measurement, and it can differ much between functionals and between programs.", "The hull is built from a list of measured and predicted phases of these elements, in the same method. Most of those were relaxed by a learned potential and then loosely by DFT, which in a few left the potential's cell as it was.", "The energies of the metals with a U, and of O₂, F₂ and Cl₂, each have a shift that is fitted to measured formation enthalpies.", "The density takes Am's mass number as 243.", "A label such as O1 counts that element's sites, in the structure's order.", "The formation energy is relative to Fe's fitted energy, distorted double hcp Am (antiferromagnetic in r²SCAN, unlike the real metal) and O₂'s fitted energy.", "Nearly all the compounds of Am from which the hull is built are copies of like elements' compounds, so a missing competing phase is likelier than usual.", "A partly filled 5f shell has several states in r²SCAN, and a calculation can end in one that is up to 0.1 eV per atom above the lowest, with another gap and another ranking of the magnetic orders. In our tests against measurement, r²SCAN bound trivalent americium too weakly, by about 0.8 eV for each Am atom, and tetravalent by 0.4. So it can make americium divalent where it really isn't.", "The moments on americium are the spins alone, without the orbital moment. In trivalent americium, the usual kind, the orbital moment cancels the spin, so americium may really have no moment.", "Americium has no stable isotope, so this crystal is radioactive.", "r²SCAN+U can choose the wrong magnetic order, or give one to a crystal that really has none."], "caution": "Some of these results are doubtful; see the notes after them.", "values": {"formation_energy_eV_per_atom": -2.544, "energy_above_hull_meV_per_atom": 16, "band_gap_eV": 0.32, "gap_is_direct": false, "least_direct_gap_eV": 0.44, "density_g_per_cm3": 9.75, "volume_Å3_per_atom": 11.82, "magnetic_order": "ferrimagnetic", "kind_of_order_is_decided_in_this_method": true, "net_moment_μB_per_formula_unit": 6.0, "formation_energy_with_spin_orbit_eV_per_atom": -2.573, "band_gap_with_spin_orbit_eV": 0.23, "dimensions_of_bonding": 3, "is_polar": false, "nearest_neighbours_Å": {"Fe–O": 2.0, "Am–O": 2.34}, "neighbours": {"Fe": "6 O (2 at 2.00, 2 at 2.01 and 2 at 2.03 Å) [FeO₆ octahedron]", "Am": "8 O at 2.34 to 2.77 Å [2 more O at 3.16 to 3.18 Å]", "O1": "2 Fe at 2.00 Å (154° apart) and 2 Am at 2.35 and 2.45 Å", "O2": "2 Fe at 2.01 and 2.03 Å (149° apart) and 3 Am (1 at 2.34, 1 at 2.61 and 1 at 2.77 Å)"}, "shortest_distances_of_other_pairs_Å": {"Fe–Am": 3.2, "Am–Am": 3.87, "Fe–Fe": 3.89}, "lowest_mixture_of_other_formulas": [{"formula": "Fe5Am3O12", "space_group": "Ia-3d", "share_of_atoms": 0.75, "formation_energy_eV_per_atom": -2.369, "structure_is_by_analogy": true}, {"formula": "Am7O12", "space_group": "R-3", "share_of_atoms": 0.237, "formation_energy_eV_per_atom": -3.3, "structure_is_by_analogy": true}, {"formula": "Fe", "share_of_atoms": 0.013}], "energy_above_that_mixture_meV_per_atom": 16}, "structure": {"cell": {"a": 5.565, "b": 7.787, "c": 5.455}, "sites": [["Fe", "4a", 0, 0, 0], ["Am", "4c", 0.0432, 0.25, 0.4965], ["O", "4c", 0.477, 0.25, 0.5783], ["O", "8d", 0.1914, 0.5379, 0.6912]], "relaxed_in": "r²SCAN+U (U = 2.5 eV on Fe)", "before_relaxation": {"source": "a guess, made by putting other elements into another crystal's structure, with its cell estimated from like compounds, by learned potentials and a fit to DFT's volumes", "space_group": "Pnma", "cell": {"a": 5.729, "b": 7.629, "c": 5.359}, "sites": [["Fe", "4a", 0, 0, 0], ["Am", "4c", 0.0751, 0.25, 0.4773], ["O", "4c", 0.4686, 0.25, 0.6083], ["O", "8d", 0.1905, 0.5546, 0.6885]]}}, "notes_on_the_results": {"notes": ["Through its 6 O, Fe shares faces with 2 Am, edges with 4 Am, and corners with 6 Fe (Fe–O–Fe 149 to 154°) and 2 Am. Through its 8 O, Am shares faces with 2 Fe, edges with 4 Fe and 4 Am, and corners with 2 Fe and 6 Am.", "Another structure of this formula, one built by analogy with a form of EuFeO₃, in space group Imma, lies 35 meV per atom above the crystal.", "The relaxed crystal is itself among the listed phases, one built by analogy with a form of CeFeO₃.", "The lowest calculated mixture of competing phases rests on the fitted energy of Fe, with which that metal's compounds are usually off by 0.1 eV for each of its atoms, and seldom by over 0.3. Alloys and other metal-rich compounds of Fe are left out in r²SCAN+U, and one of them might lower the mixture.", "Occupations of the d shells' natural orbitals, out of 1 for each spin, with U = 2.5 eV on Fe: Fe, majority 1.00 × 3, 0.99 × 2 and minority 0.28, 0.27, 0.10 × 2, 0.09.", "The electrons with a U may settle in several states, and this is the lowest that a search found in this cell.", "The band gap is indirect, from Γ to the zone-boundary point k = (0.5, 0, 0.5). Both edges of the gap belong to the majority spin. The least direct gap within one spin lies at Γ. r²SCAN puts the filled 5f levels of americium too high and the empty ones too low, so the real gap may be much wider than r²SCAN's, as it was by 1.5 to 2 eV in our tests of three dioxides. Here k is in the reciprocal axes of the conventional cell.", "Spin–orbit coupling changes the gap by at most a third, and on average narrows the direct gaps by under a third of the least one, so the bands are taken not to be inverted by it."]}, "run_times": {"relaxation_and_ground_state": ["r²SCAN+U single point, 9 runs (20 atoms, spin-polarised): from 50 s (24 k-points, light settings) to 2.8 min (72 k-points, light settings) on 4 vCPUs (Intel Xeon), summing to 16 min.", "r²SCAN+U single point, 38 runs (spin-polarised): from 16 s (20 atoms, 72 k-points, light settings) to 2.0 min (20 atoms, 180 k-points) on 16 vCPUs, summing to 29 min.", "r²SCAN+U search for the lowest filling of the orbitals, 2 runs (20 atoms, spin-polarised, light settings): 42 s (12 k-points) and 2.5 min (18 k-points) on 4 vCPUs (Intel Xeon).", "r²SCAN+U relaxation, 3 runs (20 atoms, spin-polarised): from 2.6 min (72 k-points, 7 steps) to 8.2 min (180 k-points, 8 steps) on 16 vCPUs (Intel Xeon), summing to 18 min.", "r²SCAN+U single point with band energies, 3 runs (20 atoms, spin-polarised): from 31 s (60 k-points, bands at 16 k-points) to 1.9 min (168 k-points, bands at 27 k-points) on 16 vCPUs (Intel Xeon), summing to 4.0 min.", "r²SCAN+U+SOC single point with band energies, 2 runs (20 atoms, 60 k-points): 3.8 min (bands at 16 k-points) and 15 min (with a search for the band edges over many further k-points) on 16 vCPUs (Intel Xeon).", "Together these used 20 vCPU-hours."]}}